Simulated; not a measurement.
{"step": "hfac* + NH3* → Hhfac* + NH2*", "abbreviations": {"Hhfac": "hexafluoroacetylacetone (enol), C5H2O2F6", "hfac": "hexafluoroacetylacetonate, C5HO2F6"}, "face": "Ir(211)", "about": "Part of a network of reactions for the thermal atomic layer deposition of Ir on itself. The slab was cut from the crystal at rev-vdW-DF2's lattice (a = 3.859 Å), and is 8.5 Å thick, with its lowest 50% of atoms held. It has (111) terraces three atoms wide, between (100) steps. In rev-vdW-DF2's tests of this slab with Cl, CO and an adatom, a finer k-mesh than the energies' moved an energy of adsorption by up to 0.008 eV (0.4%), a wider cell (where the site was the same) by 0.009 eV (0.5%), and more held layers by 0.02 eV (1.2%), where the percentages are of those energies' mean size.", "method": "Plane-wave PAW DFT in our DFT code. rev-vdW-DF2 made the structures and vibrations, from starts that learned potentials proposed, and r²SCAN+rVV10, optB88-vdW and RPBE are single points on those structures. optB88-vdW is close kin to rev-vdW-DF2, so their agreement shows little, and RPBE has no dispersion, so it binds large fragments too weakly. A star marks what is adsorbed. Each fragment is alone in its cell on a clean face, where a film that grows is crowded and rough. Energies are electronic, with no zero-point energy unless they say so. The slab is Ir120, with its lowest 60 atoms held, in a cell of 1.82 nm² by 27.5 Å, with a dipole correction. Its k-mesh is 2×2 shifted for structures and 2×2 shifted for energies, which are extrapolated from a Gaussian smearing of 0.2 eV. Each energy had a search for lower electronic states. rev-vdW-DF2's also tested for a magnet, and the other methods have spin only where it found one. Wavenumbers are with the slab held still, so by the reduced mass the stretch of a bond to one of its atoms is too low, by up to about half where that atom is much the lighter. Reactants and products are each at their lowest found, and apart, from runs that aren't among those timed here. Atoms count as bonded within 1.22 times the sum of their covalent radii plus 0.1 Å, and hollows of different stacking aren't told apart.", "search": "The learned potential PET-MAD began 18 scans and 40 guesses with the bonds half made, and refined the lowest, which it also tried at 24 other places. Another learned potential climbed from 32 copies of the lowest tops. DFT tried 2 of the lowest paths, and a lower one may exist. Moves between sites and conformers are taken to be faster than the step. One calculator jumped between all these structures, which is the likely cause of any warning on its trajectory's energy.", "known_errors": ["Against 15 barriers of small molecules on Ru, Rh, Ir and NiAl, derived from measurements (three are those of functionals that match molecular beams, one of them RPBE), the mean absolute error was 0.41 eV (46% of the mean size) in rev-vdW-DF2, 0.50 (55%) in r²SCAN+rVV10, 0.35 (39%) in optB88-vdW and 0.16 (18%) in RPBE. On average rev-vdW-DF2 put the 7 from the gas 0.56 eV (77%) too low, the 5 splittings on the surface 0.29 eV (31%) too low and the 3 recombinations 0.28 eV (22%) too high. In rev-vdW-DF2, 29 differences between them of over 0.2 eV (0.87 on average) were 58% off, and 86% had the right sign. So rev-vdW-DF2 missed our pass mark (0.2 eV and 25%, with differences under 50% off and 85% right in sign). RPBE met it. Trends between faces are barely tested. No measured case had a halogen, a precursor or a large ligand, or was on Mo or a silicide.", "A random 162 steps were searched again on PET-MAD alone, about three times as hard and from another seed. In rev-vdW-DF2 its top was over 0.1 eV lower (about 14% of a typical barrier) in 24, and that much higher in 11. Only 10 of the lower ones were converged saddles that lead to the products, and those were at most 0.5 eV lower.", "As a test of the program alone, VASP made r²SCAN+rVV10 single points on the same structures for 1099 steps of smaller fragments without spin. Its barriers differed from our DFT code's by a mean 0.004 eV (0.6% of their mean size), and by at most 0.03."], "outcome": "The top is a saddle that was converged on DFT's forces, with a negative curvature along its mode. DFT relaxations from its two sides gave the structures before and after it. Those could stop at 0.05 eV/Å, so either may be a shelf and no true minimum.", "top_above_the_reactants_eV": {"rev-vdW-DF2": 1.19, "r²SCAN+rVV10": 1.26, "optB88-vdW": 1.18, "RPBE": 1.21, "range": "0.08 eV, 7% of their mean size (0.08 eV without RPBE)"}, "reaction_energy_eV": {"rev-vdW-DF2": -0.2, "r²SCAN+rVV10": -0.3, "optB88-vdW": -0.18, "RPBE": 0.01, "range": "0.31 eV, 180% of their mean size (0.12 eV without RPBE)", "signs": "too near zero to tell"}, "rates": {"about": "By transition-state theory, at kT/h over the highest in free energy of the top and the two sides, with no tunnelling, diffusion or count of equivalent paths. Where two fragments meet, a constant is per site, and is to be multiplied by both coverages. The adsorbate's atoms vibrate harmonically on a rigid slab, with imaginary modes and those under 50 cm⁻¹ raised to that, which understates the entropy of what is loosely bound.", "°C": [200, 300, 400], "forward": {"rev-vdW-DF2_zero_point_change_to_the_top_eV": -0.11, "rev-vdW-DF2_prefactor_over_the_top_at_300_°C_per_s": "1.5e+12", "log10_rate_constant_per_s": {"rev-vdW-DF2": [0.6, 2.7, 4.1], "r²SCAN+rVV10": [-0.2, 2.0, 3.5], "optB88-vdW": [0.7, 2.7, 4.2], "RPBE": [0.4, 2.4, 3.9], "range": [0.9, 0.7, 0.7], "range_without_RPBE": [0.9, 0.7, 0.7]}}, "backward": {"rev-vdW-DF2_zero_point_change_to_the_top_eV": -0.11, "rev-vdW-DF2_prefactor_over_the_top_at_300_°C_per_s": "2.1e+13", "log10_rate_constant_per_s": {"rev-vdW-DF2": [-0.4, 2.1, 3.8], "r²SCAN+rVV10": [-2.2, 0.6, 2.5], "optB88-vdW": [0.0, 2.4, 4.0], "RPBE": [1.6, 3.7, 5.2], "range": [3.8, 3.1, 2.7], "range_without_RPBE": [2.2, 1.8, 1.5]}}}, "in_rev-vdW-DF2": {"apart": {"hfac*": "O to 1 Ir (×2); C to 1 Ir (×2)", "NH3*": "N to 1 Ir", "NH2*": "N to 2 Ir", "Hhfac*": "O to 1 Ir; C to 1 Ir (×3)"}, "along_the_path": {"before": {"eV_against_the_top_on_the_structures_mesh": -1.37, "parting_N15–H16_Å": 1.03, "forming_O6–H16_Å": 2.14, "bonded": "O to 1 Ir (×2); C to 1 Ir (×2); N to 1 Ir"}, "top": {"eV_against_the_top_on_the_structures_mesh": 0.0, "parting_N15–H16_Å": 1.89, "forming_O6–H16_Å": 1.03, "bonded": "O to 1 Ir (×2); C to 1 Ir (×2); N to 1 Ir"}, "after": {"eV_against_the_top_on_the_structures_mesh": -1.03, "parting_N15–H16_Å": 4.81, "forming_O6–H16_Å": 0.98, "bonded": "O to 1 Ir; C to 1 Ir (×2); N to 2 Ir"}}, "at_the_top": {"bonds_to_the_slab_Å": {"O1–Ir(s)": [2.08], "C3–Ir(s)": [2.11], "C5–Ir(s)": [2.11], "O6–Ir(s)": [2.19], "N15–Ir(s)": [2.06]}, "own_bonds_Å": {"O1–C2": 1.25, "C2–C3": 1.47, "C3–C5": 1.47, "C5–O6": 1.44, "C5–C7": 1.52, "C7–F8": 1.35, "C7–F9": 1.35, "C7–F10": 1.36, "C2–C11": 1.54, "C11–F12": 1.34, "C11–F13": 1.36, "C11–F14": 1.35}, "bader_charge_e": -0.7, "bader_charges_e": {"O1": -1.03, "C2": 0.88, "C3": -0.1, "C5": 0.38, "O6": -1.03, "C7": 1.77, "F8": -0.64, "F9": -0.63, "F10": -0.61, "C11": 1.78, "F12": -0.62, "F13": -0.61, "F14": -0.62, "N15": -1.03}, "work_function_eV": {"clean": 5.53, "with_it": 5.28}, "d_band_centre_of_the_bonded_atoms_when_clean_eV": -1.9, "largest_move_of_a_slab_atom_Å": 0.11, "wavenumbers_cm-1": "149i 18 28 47 56 64 75 91 104 141 144 175 219 228 255 281 295 353 389 401 437 462 472 488 496 535 559 603 644 668 701 735 761 797 811 828 890 960 996 1045 1051 1073 1104 1135 1144 1201 1273 1318 1463 1508 2728 2973 3313 3405", "structure_Å": "O1 0.00 0.00 2.11; C2 -0.55 0.95 2.72; C3 -0.96 2.23 2.13; H4 -1.99 2.50 2.42; C5 -0.10 3.42 1.98; O6 -0.84 4.64 2.10; C7 1.26 3.52 2.64; F8 1.98 4.55 2.15; F9 1.97 2.38 2.50; F10 1.12 3.75 3.98; C11 -0.99 0.65 4.16; F12 -0.29 -0.36 4.70; F13 -2.31 0.31 4.16; F14 -0.85 1.74 4.95; N15 -0.56 7.37 1.87; H16 -0.39 5.54 2.32; H17 -1.03 7.89 2.62; H18 0.40 7.72 1.82; Ir(s) 0.17 -0.22 0.06; Ir(s) -0.40 2.49 0.11; Ir(s) -0.98 5.13 -0.03; Ir(s) -1.48 7.79 0.08"}}, "notes": ["Whatever has over nine atoms other than H is in a wider cell than the rest. Each energy is taken against its own cell's clean slab."], "notes_on_the_results": {"doubts": ["The minimum just before the top, with the reactants side by side, lies 0.18 eV below them apart, so the barrier from there is that much higher."]}, "run_times": ["a search for a fragment's poses with the learned potential PET-MAD (134 atoms): 1,487 s on 16 vCPUs (AMD EPYC).", "a search for a step's saddles with the learned potential PET-MAD (138 atoms): 4,258 s on 16 vCPUs (Intel Xeon).", "rev-vdW-DF2 search for a saddle and its ends in our DFT code, with the learned potential PET-MAD choosing the steps (138 atoms): 2,652 s on 16 vCPUs (AMD EPYC).", "rev-vdW-DF2 relaxation of a slab in our DFT code (120 atoms): 117 s on 16 vCPUs (AMD EPYC).", "rev-vdW-DF2 single point on a slab in our DFT code, with a search for lower electronic states, 3 runs (120 to 138 atoms): 104 to 699 s each on 16 vCPUs (AMD EPYC).", "r²SCAN+rVV10 single point on a slab in our DFT code, with a search for lower electronic states, 2 runs (120 to 138 atoms): 296 to 311 s each on 16 vCPUs (AMD EPYC).", "optB88-vdW single point on a slab in our DFT code, with a search for lower electronic states, 2 runs (120 to 138 atoms): 120 to 263 s each on 16 vCPUs (AMD EPYC, Intel Xeon).", "RPBE single point on a slab in our DFT code, with a search for lower electronic states, 2 runs (120 to 138 atoms): 76 to 98 s each on 16 vCPUs (AMD EPYC).", "searches for saddles and their ends with a learned potential, and not DFT (138 atoms): 16 s on one shared H100.", "rev-vdW-DF2 force constants of an adsorbate by finite differences in our DFT code, 3 runs (138 atoms): 2,049 to 3,443 s each on 16 vCPUs (AMD EPYC, Intel Xeon)."]}